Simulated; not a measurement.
{"formula": "VO2", "space_group": "C2/m", "property": "core-level binding energy in X-ray photoemission", "of": {"line": "O 1s"}, "method": {"name": "r²SCAN+U (U = 1 eV on V) without the valence electrons' spin–orbit coupling, with a core electron lifted to the Fermi level on one atom in a supercell of 72 atoms, and the valence electrons relaxed (ΔSCF)", "program": "dft", "known_error": "We have set no line with a U against a measurement. Without one, r²SCAN's own energies in crystals with a gap were usually too high, by up to 1.3 eV for a 1s line and 3.8 for others."}, "notes": ["The spins were started in the crystal's ferromagnetic order.", "The sites of O are numbered as the structure lists them, and a value without a site is the mean over its atoms.", "The energies are the calculation's own, with no measured line to set their scale. In the supercell, the DFT code's search for a lower state of the electrons was off. Satellites, vibrations and surfaces are left out.", "The remaining notes are on the crystal's structure and ground state.", "A real form can lie above another if it is made at high pressure or temperature. DFT can also misrank two forms, as r²SCAN puts rutile above anatase, and hcp Co above bcc.", "r²SCAN+U can choose the wrong magnetic order, or give one to a crystal that really has none.", "A U can give moments to a compound with one d electron that really has none, as it does the metal SrVO₃, and VO₂, whose ions really pair."], "caution": "Some of these results are doubtful; see the notes after them.", "values": {"binding_energy_from_the_fermi_level_eV": 529.19, "binding_energy_from_the_fermi_level_by_site_eV": {"O1": 529.29, "O2": 529.35, "O3": 529.05, "O4": 529.06}, "counted_from": "the Fermi level"}, "structure": {"cell": {"a": 12.042, "b": 3.653, "c": 6.475, "beta": 106.49}, "sites": [["V", "4i", 0.1015, 0, 0.1848], ["V", "4i", 0.1923, 0, 0.7672], ["O", "4i", 0.0604, 0, 0.8724], ["O", "4i", 0.1337, 0, 0.5066], ["O", "4i", 0.2691, 0, 0.1581], ["O", "4i", 0.3623, 0, 0.7895]], "relaxed_in": "r²SCAN+U (U = 1 eV on V)", "starting_structure": "a measured one from the Crystallography Open Database"}, "ground_state": {"method": "r²SCAN+U", "program": "dft", "energy_above_hull_meV_per_atom": 8, "magnetic_order": "ferromagnetic"}, "notes_on_the_results": {"notes": ["A magnetic oxide or halide that has no gap here may be a false metal, whose orbitals can rearrange throughout the supercell once the hole lowers the symmetry, and so make the hole too cheap. A cell of 24 atoms gives the same cost within 0.1 eV, which shows no sign of such a rearrangement. It doesn't tell whether the real crystal has a gap.", "The DFT code warns that with the hole at O4 the electrons may not have ended in the intended state or in the lowest, so that energy is less sure.", "The remaining notes are on the crystal's structure and ground state.", "The crystal lies 8 meV per atom above another structure of this formula, one from our own calculations in space group P2_1/c.", "The crystal comes out as a metal with its U, which suits insulators: a U favours moments, and an order of charges or orbitals that would open a gap can be missed."]}, "run_times": {"this_property": ["r²SCAN+U single point, 2 runs (12 atoms, spin-polarised): 21 s (216 k-points) and 23 s (200 k-points) on 16 vCPUs (AMD EPYC).", "r²SCAN+U ΔSCF core-level binding energy from a ground state and a core-hole run, 8 runs (spin-polarised): from 3.0 min (24 atoms, 100 k-points) to 14 min (72 atoms, 36 k-points) on 16 vCPUs (AMD EPYC), summing to 63 min.", "r²SCAN single point (12 atoms, 216 k-points, spin-polarised): 43 s on 16 vCPUs (AMD EPYC).", "r²SCAN ΔSCF core-level binding energy from a ground state and a core-hole run, 4 runs (72 atoms, 36 k-points, spin-polarised): 10 to 11 min each on 16 vCPUs (AMD EPYC), summing to 42 min.", "Together these used 29 vCPU-hours."]}}